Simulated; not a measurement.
{"formula": "Sc5Co2In4", "space_group": "Pbam", "property": "relaxed structure and formation energy", "method": {"name": "r²SCAN", "program": "dft", "known_error": "On magnetic metals in our tests, it missed measured formation enthalpies by 0.08 eV per atom and volumes by 2% on average. Its competing phases and elements may have used one too. Put on one zero, their energies agreed within 0.13 meV per atom in nine of ten, but about one magnetic run in fifty ended in another state."}, "notes": ["A learned potential took the relaxation's first steps, and DFT finished it. No distortion of lower symmetry was looked for, except any that an order of spins or orbitals brings, so the crystal may be unstable against one.", "The hull is built from a list of measured and predicted phases of these elements, in the same method. Most of those were relaxed by a learned potential and then loosely by DFT, which in a few left the potential's cell as it was.", "In our tests the cohesive energies of 22 transition metals missed by 0.4 eV per atom on average, and a compound carries its elements' errors in proportion.", "The states at the Fermi level are averaged over about 0.1 eV.", "A label such as Sc1 counts that element's sites, in the structure's order.", "Our list of phases has no other structure of this formula, so none was compared.", "r²SCAN puts the magnetic metals Cr, Fe and Co too low in energy beside many of their compounds, so one that has been made can seem unstable, most of all where that element is among its competing phases. In our tests, the formation energies of CoSb, Co₂P, Zr₂Co, HfCo₂, FeGe, FeSi and Cr₃Si lay about 0.1 to 0.2 eV per atom above measured ones, but those of Pt's alloys with Cr or Fe (CrPt₃, FePt, FePt₃ and Fe₃Pt) lay about as far below.", "r²SCAN can give a metal moments that are too large, or that the real one lacks, and can choose the wrong order."], "values": {"formation_energy_eV_per_atom": -0.486, "energy_above_hull_meV_per_atom": 2, "cohesive_energy_eV_per_atom": 4.05, "band_gap_eV": 0.0, "states_at_fermi_level_per_eV_per_atom": 0.48, "unenhanced_sommerfeld_coefficient_mJ_per_K2_per_mol_of_atoms": 1.13, "density_g_per_cm3": 6.13, "volume_Å3_per_atom": 19.74, "magnetic_order": "antiferromagnetic", "kind_of_order_is_decided_in_this_method": true, "net_moment_μB_per_formula_unit": 0.0, "dimensions_of_bonding": 3, "is_polar": false, "nearest_neighbours_Å": {"Sc–Co": 2.56, "Co–In": 2.78, "Sc–In": 2.99}, "neighbours": {"Sc1": "8 In (4 at 3.05 and 4 at 3.16 Å) and 4 Sc (2 at 3.23 and 2 at 3.30 Å) [cuboctahedron]", "Sc2": "2 Co at 2.56 Å (80° apart), 6 In (2 at 2.99, 2 at 3.06 and 2 at 3.24 Å) and 6 Sc at 3.23 to 3.63 Å", "Sc3": "4 Co (2 at 2.74 and 2 at 2.76 Å), 6 In (2 at 3.05, 2 at 3.13 and 2 at 3.19 Å) and 3 Sc (2 at 3.30 and 1 at 3.45 Å)", "Co": "6 Sc (2 at 2.56, 2 at 2.74 and 2 at 2.76 Å) and 3 In (1 at 2.78, 1 at 2.82 and 1 at 3.08 Å)", "In1": "2 Co at 2.78 and 3.08 Å, 8 Sc at 3.05 to 3.19 Å and 3 In (1 at 3.14 and 2 at 3.30 Å)", "In2": "1 Co at 2.82 Å, 8 Sc at 2.99 to 3.24 Å and 3 In (1 at 3.14 and 2 at 3.30 Å) [distorted anticuboctahedron]"}, "shortest_distances_of_other_pairs_Å": {"Co–Co": 3.3}, "lowest_mixture_of_other_formulas": [{"formula": "Sc11Co4In9", "space_group": "Cmmm", "share_of_atoms": 0.97, "formation_energy_eV_per_atom": -0.494, "structure_is_from": "Alexandria"}, {"formula": "ScCo2", "space_group": "Fd-3m", "share_of_atoms": 0.03, "formation_energy_eV_per_atom": -0.275, "structure_is_from": "the Materials Project"}], "energy_above_that_mixture_meV_per_atom": 2}, "structure": {"cell": {"a": 7.586, "b": 17.343, "c": 3.301}, "sites": [["Sc", "2a", 0, 0, 0], ["Sc", "4g", 0.1254, 0.4119, 0], ["Sc", "4g", 0.244, 0.7216, 0], ["Co", "4h", 0.0371, 0.306, 0.5], ["In", "4h", 0.0677, 0.8475, 0.5], ["In", "4h", 0.2007, 0.5691, 0.5]], "relaxed_in": "r²SCAN", "before_relaxation": {"source": "a calculated one from the Materials Project", "space_group": "Pbam", "cell": {"a": 7.612, "b": 17.364, "c": 3.335}, "sites": [["Sc", "2a", 0, 0, 0], ["Sc", "4g", 0.1232, 0.411, 0], ["Sc", "4g", 0.2458, 0.7213, 0], ["Co", "4h", 0.0371, 0.3061, 0.5], ["In", "4h", 0.0696, 0.8478, 0.5], ["In", "4h", 0.2006, 0.5679, 0.5]]}}, "notes_on_the_results": {"notes": ["The formation energy is relative to hcp Sc (ferromagnetic in r²SCAN, unlike the real metal; the moments lower it by about 40 meV per atom), ferromagnetic fcc Co (lower in r²SCAN than its usual form) and tetragonal In.", "The relaxed crystal is itself among the listed phases, one from the Materials Project, and the Materials Project or the COD lists a sample in its space group."]}, "run_times": {"relaxation_and_ground_state": ["r²SCAN single point (22 atoms, 20 k-points, spin-polarised): 40 s on 4 vCPUs (AMD EPYC).", "r²SCAN single point, 17 runs: from 13 s (22 atoms, 112 k-points, light settings) to 4.2 min (22 atoms, 220 k-points, spin-polarised) on 16 vCPUs, summing to 18 min.", "r²SCAN relaxation, 3 runs (22 atoms, spin-polarised): from 42 s (96 k-points, 5 steps) to 5.3 min (220 k-points, 4 steps) on 16 vCPUs (AMD EPYC), summing to 6.9 min.", "r²SCAN single point, 2 runs (44 atoms, 72 k-points, spin-polarised, light settings): 3.5 to 4.2 min each on 16 vCPUs (AMD EPYC).", "r²SCAN single point with band energies (22 atoms, 220 k-points, bands at 172 k-points, spin-polarised): 2.1 min on 16 vCPUs (AMD EPYC).", "Together these used 9.2 vCPU-hours."]}}